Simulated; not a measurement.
{"formula": "Ba2MgB2S6", "space_group": "C2/m", "property": "band gap", "method": {"name": "HSE06, without phonons or spin–orbit coupling, but for the values that name the coupling", "program": "dft", "known_error": "In our tests on 150 semiconductors to which it gave 1 to 4 eV, HSE06 missed the measured gap by 0.3 eV on average, and was up to about 1 eV too narrow in ionic ones."}, "notes": ["HSE06's band edges were sought on its k-mesh, at points where the ground state's bands lie at or near their edges, and where its own levels pointed to a narrower gap. So a place that symmetry doesn't fix is usually taken from those bands, and is only rough.", "Coordinates of k are in the reciprocal axes of the conventional cell."], "values": {"band_gap_eV": 2.73, "gap_type": "indirect", "valence_top_at": "near k = (0.04, 0, −0.26)", "conduction_bottom_at": "near k = (0.37, 0, −0.18)", "least_direct_gap_eV": 2.77, "least_direct_gap_at": "near k = (0.13, 0, −0.07)", "band_gap_with_spin_orbit_eV": 2.72}, "structure": {"cell": {"a": 11.452, "b": 6.45, "c": 7.671, "beta": 118.28}, "sites": [["Ba", "4i", 0.2078, 0, 0.7048], ["Mg", "2a", 0, 0, 0], ["B", "4i", 0.4462, 0, 0.2342], ["S", "4i", 0.272, 0, 0.1652], ["S", "8j", 0.0383, 0.2572, 0.2775]], "relaxed_in": "r²SCAN", "starting_structure": "a calculated one from the Alexandria database"}, "ground_state": {"method": "r²SCAN", "program": "dft", "energy_above_hull_meV_per_atom": 38, "band_gap_eV": 2.16, "magnetic_order": "none"}, "notes_on_the_results": {"notes": ["At their nearest, the two edges' k-points lie 0.25 Å⁻¹ apart.", "The gap with spin–orbit coupling is HSE06's, less the 0.01 eV that the coupling takes from the gap in r²SCAN on this structure."]}, "run_times": {"this_property": ["HSE06 single point with band energies (11 atoms, 36 k-points, bands at 5 k-points): 16 s on 16 vCPUs (AMD EPYC).", "r²SCAN+SOC single point with band energies (11 atoms, 36 k-points, with a search for the band edges over many further k-points): 18 s on 16 vCPUs (AMD EPYC).", "Together these used 9.1 vCPU-minutes.", "Of these, the runs added for a study of the band edges with spin–orbit coupling (methods run: r²SCAN+SOC) used 4.8 vCPU-minutes.", "A calculation may also rest on runs that weren't added for it."]}}